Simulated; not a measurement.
{"material": "A free film of anatase (I4₁/amd) TiO2 with (001) faces, 6 layers of cations thick, at -2% biaxial strain, bare", "series": ["A free film of anatase (I4₁/amd) TiO2 with (001) faces, 6 layers of cations thick, bare. What changes is the strain."], "method": "Plane-wave PAW DFT in VASP 6.6.1, with static nuclei and a 600 eV cutoff, on a neutral periodic film of Ti6O12 with 14 Å of vacuum and a dipole correction. It was cut from the crystal's r²SCAN+rVV10 structure (indexed on a cell of 3.775, 3.775 and 9.530 Å at 90.0°, 90.0° and 90.0°), with a face of 3.699 × 3.699 Å at 90.0°. Energies are on a 2×3 k-mesh that is shifted off Γ. Levels are on a 4×4 one with Γ, which can miss a band's edge, and so are HSE06's energies, as differences from r²SCAN+rVV10's. One-shot HSE06 is HSE06's energy and levels on r²SCAN+rVV10's orbitals, without self-consistency. There is no vibrational energy, substrate or electrode. The learned potential PET-MAD, with an electrostatic term of ours, relaxed 129 arrangements of a face on 1 cut between the layers of cations, with the inside held, and then 15 whole films. With its steps, r²SCAN+rVV10 relaxed 1 structure. No larger cell was searched, and no other phase unless the film fell into it. Every atom was free, with no symmetry. The other functionals' values are single points on that structure and on its crystal's. By our own marks, a film keeps its phase if at most a twentieth of its middle layers' bonds break, as few are new, and as vectors they lie within 0.35 Å of the crystal's on average. A bond that moves by over 1.2 Å counts as broken.", "known_errors": ["r²SCAN+rVV10's bare surface energies, as means over Wulff shapes, against 17 measured on oxides, nearly all by calorimetry on powders: 28% off on average (our mark is 25%), and 7 are too large in size; the changes between them are 79% off (mark 50%), and 37 of 49 go the right way. This missed our marks. The measurements disagree too: monoclinic ZrO2 has 3.45 J/m² by its heat of solution (Radha et al., 2009), and 1.93 by that of adsorbing water (Drazin and Castro, 2015).", "r²SCAN+rVV10's shifts of the outer atoms, against 18 from diffraction on TiO2, Al2O3, MgO and ZnO: 64% off on average (our mark is 40%), and 12 are too large in size; 16 of 18 have the right sign. This missed our marks.", "The crystals' ionisation energies in HSE06, one-shot or self-consistent, against 9 from photoemission on oxides and GaN: 7% off on average (our mark is 10%), and 3 are too large in size; the changes between them are 71% off (mark 50%), and 24 of 27 go the right way. This missed our marks.", "A search with twice the effort, from another seed, found a lower form, by over 0.02 J/m², in 0 of 40 bare films that keep their phase. The largest gain was 0.00 J/m², or 0% of their mean surface energy.", "The records give the forms so found, but a film with no such start may have missed as much.", "In PBEsol, Quantum ESPRESSO's energies for each area differ from VASP's by 1.1% on average, in 82 of our bare films.", "On average over the 83 of our bare TiO2 films that had both, one-shot HSE06 differs from self-consistent HSE06 by 1.2% in the energy for each area, -0.04 eV (-0.4%) in the ionisation energy and +0.40 eV (+10.1%) in the gap.", "All these functionals put the anatase, brookite and α-PbO₂-type crystals under rutile, but calorimetry has the first two 27 and 7 meV per cation over it (Ranade et al., 2002), so comparisons of TiO2's phases are biased against rutile."], "thickness_at_the_crystal's_density_nm": 1.48, "r²SCAN+rVV10_phase": "Of the 18 bonds that its middle has as cut, it has broken 0, and it has made 0 new. As vectors they lie 0.01 Å from the crystal's. The coordination there is 5.9. So it keeps its phase.", "energies": {"about": "The film's energy over that of its crystal under the same strain, for the area of its two faces, so it's their mean.", "surface_energy_J_per_m2": {"r²SCAN+rVV10": 1.276, "r²SCAN": 1.094, "PBEsol": 1.022, "LDA": 1.259, "one-shot HSE06": 1.011, "HSE06": 1.021, "spread_as_percent_of_the_main_value": 21}, "the_compound's_usual_phase": "rutile (P4₂/mnm)", "the_film's_energy_over_that_phase's_crystal_meV_per_cation": {"r²SCAN+rVV10": 384.0, "r²SCAN": 295.0, "PBEsol": 247.6, "LDA": 325.3, "one-shot HSE06": 211.6, "HSE06": 213.2}, "its_own_crystal's_part_of_that_meV_per_cation": {"r²SCAN+rVV10": 20.7, "r²SCAN": -16.3, "PBEsol": -43.3, "LDA": -33.1, "one-shot HSE06": -76.3, "HSE06": -77.6}}, "r²SCAN+rVV10_stress": {"about": "The film's stress beyond its crystal's, as the mean of its two faces. It's positive where a face would shrink, and x is along the cell's first axis.", "surface_stress_N_per_m": {"xx": -0.97, "yy": 8.49, "xy": 0.0}, "the_crystal's_own_GPa": {"xx": -5.87, "yy": -5.95, "xy": 0.02}}, "levels_eV": {"the_top's_vacuum_over_the_bottom's": {"r²SCAN+rVV10": 0.0, "r²SCAN": 0.0, "PBEsol": 0.0, "LDA": 0.0, "HSE06": 0.0}, "about_the_edges": "Against the vacuum beside each face. The film's own edges are its last filled and first empty levels, wherever in the film they lie. The crystal's edges are those of the bulk, placed by the mean potential at the middle layers' cations, so they leave out surface states and confinement.", "the_film's_own_edges": {"r²SCAN+rVV10": {"top": {"ionisation_energy": 7.01, "electron_affinity": 4.58}, "bottom": {"ionisation_energy": 7.01, "electron_affinity": 4.58}, "gap": 2.43}, "one-shot HSE06": {"top": {"ionisation_energy": 7.71, "electron_affinity": 3.75}, "bottom": {"ionisation_energy": 7.71, "electron_affinity": 3.75}, "gap": 3.96}, "HSE06": {"top": {"ionisation_energy": 7.7, "electron_affinity": 4.14}, "bottom": {"ionisation_energy": 7.7, "electron_affinity": 4.14}, "gap": 3.55}}, "the_crystal's_edges": {"r²SCAN+rVV10": {"top": {"ionisation_energy": 7.45, "electron_affinity": 4.64}, "bottom": {"ionisation_energy": 7.45, "electron_affinity": 4.64}, "gap": 2.8}, "one-shot HSE06": {"top": {"ionisation_energy": 8.12, "electron_affinity": 3.82}, "bottom": {"ionisation_energy": 8.12, "electron_affinity": 3.82}, "gap": 4.29}, "HSE06": {"top": {"ionisation_energy": 8.14, "electron_affinity": 4.22}, "bottom": {"ionisation_energy": 8.14, "electron_affinity": 4.22}, "gap": 3.92}}}, "r²SCAN+rVV10_structure": {"about": "Coordinations are Hoppe's effective ones, with their weighted bond lengths. An anion's charge is Bader's, with its hydrogens'. A face's anions are those down to 1.2 Å under its outer layer of cations.", "space_group_within_0.05_A": "Pma2", "its_cut_leaves_two_like_faces": true, "the_crystal": {"coordination": 5.9, "bond_A": 1.931, "bader_charge_e": 2.36, "anions": ["4 O on 3 cations at 1.94 Å, -1.18 e"]}, "layers_of_cations_from_the_top": {"coordination": [4.4, 5.9, 5.9, 5.9, 5.9, 4.4], "bond_A": [1.884, 1.931, 1.93, 1.93, 1.931, 1.884], "bader_charge_e": [2.28, 2.36, 2.36, 2.36, 2.36, 2.29]}, "spacings_between_them_A": [2.393, 2.466, 2.456, 2.466, 2.393], "their_changes_from_the_crystal's_percent": [-2.7, 0.3, -0.1, 0.3, -2.7], "each_face's_anions_and_any_foreign_ones_inside": {"top": ["1 O on 2 cations at 1.94 Å, -1.11 e", "1 O on 3 cations at 1.93 Å, -1.19 e"], "bottom": ["1 O on 2 cations at 1.94 Å, -1.11 e", "1 O on 3 cations at 1.93 Å, -1.19 e"]}, "cell_A": [[3.699, 0.0, 0.0], [0.0, 3.699, 0.0], [0.0, 0.0, 27.4]], "fractional_positions": {"O": "0.4995 0.5465 0.7439; 0.9994 0.0538 0.7067; 0.4994 0.9575 0.6512; 0.9983 0.4859 0.6178; 0.0033 0.9874 0.5614; 0.5022 0.4876 0.5284; 0.0022 0.4875 0.4716; 0.5036 0.9874 0.4386; 0.4981 0.4859 0.3821; 0.9994 0.9575 0.3488; 0.4996 0.0531 0.2933; 0.9996 0.5458 0.2561", "Ti": "0.4994 0.9928 0.7222; 0.9996 0.9932 0.6348; 0.0019 0.4877 0.5448; 0.5019 0.4876 0.4552; 0.4997 0.9932 0.3652; 0.9995 0.9922 0.2778"}}, "run_times": ["a crystal's r²SCAN+rVV10 relaxation in VASP, with steps from PET-MAD, 3 runs (6 atoms): 218 to 371 s each on 8 vCPUs (AMD EPYC, Intel Xeon).", "a search of the faces with the learned potential PET-MAD, 2 runs (18 atoms): 119 to 127 s each on 16 vCPUs (AMD EPYC, Intel Xeon).", "a film's r²SCAN+rVV10 relaxation in VASP, with steps from PET-MAD (18 atoms): 295 s on 8 vCPUs (AMD EPYC).", "a film's single points in VASP, in r²SCAN+rVV10, r²SCAN, PBEsol and the LDA, with Bader's charges by critic2 (18 atoms): 437 s on 8 vCPUs (AMD EPYC).", "a film's one-shot HSE06 single point in VASP, after one in r²SCAN+rVV10 (18 atoms): 363 s on 16 vCPUs (Intel Xeon).", "a film's HSE06 single point in VASP, after one in r²SCAN+rVV10 (18 atoms): 3,552 s on 32 vCPUs (Intel Xeon).", "a crystal's single points in VASP, in r²SCAN+rVV10, r²SCAN, PBEsol and the LDA, with Bader's charges by critic2, 4 runs (6 atoms): 76 to 302 s each on 8 vCPUs (AMD EPYC, Intel Xeon).", "a crystal's one-shot HSE06 single point in VASP, after one in r²SCAN+rVV10, 4 runs (6 atoms): 93 to 351 s each on 8 vCPUs (AMD EPYC, Intel Xeon).", "a crystal's HSE06 single point in VASP, after one in r²SCAN+rVV10, 3 runs (6 atoms): 1,172 to 1,873 s each on 16 vCPUs (AMD EPYC, Intel Xeon).", "a crystal's HSE06 single point in VASP, after one in r²SCAN+rVV10 (6 atoms): 2,179 s on 32 vCPUs (AMD EPYC)."]}